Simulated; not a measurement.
{"formula": "TiNbAlC", "space_group": "P-6m2", "property": "Bader charges", "method": {"name": "r²SCAN, with Bader's analysis of the density", "program": "our DFT code", "known_error": "In our tests on over 100 crystals, our DFT code's and VASP's mean charges of an element differed by 0.01 e in the median, and by about 0.3 e at most, in perchlorates, where our DFT code's match a calculation with all the electrons."}, "notes": ["Sites are numbered by element in the order of the structure's list, and are given only where an element's atoms differ by 0.05 e or more.", "A Bader charge is not an oxidation state: in a salt it's usually smaller, and in an alloy it also counts how the atoms share the space.", "Our own script averages the atoms' charges, and gives any maximum of the density on a bond between two like atoms of a non-metal or metalloid to those atoms.", "Electrons between the atoms, as in an electride, count as an atom's unless the density has a maximum there."], "structure": {"cell": {"a": 3.069, "c": 13.878}, "sites": [["Ti", "2g", 0, 0, 0.3372], ["Nb", "2h", "1/3", "2/3", 0.1628], ["Al", "1a", 0, 0, 0], ["Al", "1d", "1/3", "2/3", 0.5], ["C", "2i", "2/3", "1/3", 0.256]], "relaxed_in": "r²SCAN", "starting_structure": "a calculated one from the Open Quantum Materials Database"}, "values": {"mean_charges_e": {"Ti": 1.45, "Nb": 1.06, "Al": -0.57, "C": -1.93}, "charges_of_unlike_sites_e": {"Al1": -0.32, "Al2": -0.82}, "mean_basin_volumes_Å3": {"Ti": 10.0, "Nb": 14.5, "Al": 20.2, "C": 11.9}}, "ground_state": {"method": "r²SCAN", "program": "our DFT code", "energy_above_hull_meV_per_atom": 0, "magnetic_order": "none"}, "run_times": {"this_property": ["Our DFT code, r²SCAN single point with Bader charges (8 atoms, 1,024 k-points): 25 s on 4 vCPUs (AMD EPYC)."]}}